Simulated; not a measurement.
{"formula": "CsPbPS4", "space_group": "Pnma", "property": "band gap under pressure", "method": {"name": "r²SCAN+rVV10, from cells of slightly less and more volume with the shape and atoms relaxed, at 0 K", "program": "dft", "known_error": "In our tests of r²SCAN on nine mostly stiff crystals without moments, the gap's dE/d ln V was on average 1.0 eV from the measured one and its dE/dP 7 meV per GPa, though a soft crystal's error per GPa can be many times that."}, "notes": ["The slopes leave out spin–orbit coupling, which can change them.", "The remaining notes are on the crystal's structure and ground state.", "The gap in r²SCAN+rVV10 is typically 20 to 30% too narrow, by our tests.", "With spin–orbit coupling a gap in r²SCAN+rVV10 is usually too narrow, so it needn't be nearer the real one than the gap without."], "caution": "Some of these results are doubtful; see the notes after them.", "structure": {"cell": {"a": 17.941, "b": 6.77, "c": 6.357}, "sites": [["Cs", "4c", 0.2066, 0.25, 0.0453], ["Pb", "4c", 0.484, 0.25, 0.7907], ["P", "4c", 0.4057, 0.25, 0.2815], ["S", "4c", 0.0181, 0.25, 0.1544], ["S", "4c", 0.3439, 0.25, 0.5492], ["S", "8d", 0.1169, 0.5055, 0.6028]], "relaxed_in": "r²SCAN+rVV10", "starting_structure": "a measured one from the Crystallography Open Database"}, "values": {"gap_slope_with_pressure_meV_per_GPa": null, "gap_slope_with_log_volume_eV": null, "least_direct_gap_slope_with_log_volume_eV": 2.39, "hydrostatic_bulk_modulus_GPa": 19.5}, "ground_state": {"method": "r²SCAN+rVV10", "program": "dft", "energy_above_hull_meV_per_atom": 0, "band_gap_eV": 2.69, "band_gap_with_spin_orbit_eV": 2.47, "magnetic_order": "none"}, "notes_on_the_results": {"notes": ["With 2% less and more volume (steps of 0.02 in ln V), and the shape and atoms relaxed, the pressure changes by +0.42 and −0.36 GPa, which is a bulk modulus of 19.5 GPa. Each 1% of volume changes a by 0.16%, b by 0.26% and c by 0.58%.", "The r²SCAN+rVV10 gap changes by −49 meV when squeezed and by +38 meV when stretched. Those make no single slope. The squeezed side alone gives a dE/d ln V of 2.47 eV and the stretched side 1.89, and neither counts as a result.", "The least direct gap changes by −49 meV when squeezed and by +46 meV when stretched, so its dE/d ln V is 2.39 eV and its dE/dP is −122.8 meV per GPa.", "Its elastic constants didn't settle whether the structure is mechanically stable, and these results are for it with its symmetry kept."]}, "run_times": {"this_property": ["r²SCAN+rVV10 relaxation in a fixed cell, 8 runs (28 atoms, 60 k-points): from 14 s (1 step) to 1.8 min (7 steps) on 16 vCPUs (Intel Xeon), summing to 7.5 min.", "r²SCAN+rVV10 single point with band energies, 3 runs (28 atoms, 12 k-points): from 13 s (bands at 28 k-points) to 45 s (bands at 35 k-points) on 16 vCPUs, summing to 94 s.", "Together these used 2.4 vCPU-hours."]}}